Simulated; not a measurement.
{"formula": "HfCo6As4", "space_group": "P-6m2", "property": "orbital make-up of the electronic states", "method": {"name": "r²SCAN, with Löwdin's projections of the states", "program": "our DFT code", "known_error": "In our tests on 61 crystals, our DFT code and VASP agreed within 0.05 eV on a centre and 1 point on a share nine times in ten, but another choice of orbitals often changes a share by 10 to 60% of itself, and typically moves a centre by 0.1 eV, or by 0.3 for an early metal's d and 0.7 for a metal's p."}, "notes": ["Our DFT code projects the states on free atoms' orbitals, made orthogonal by Löwdin's method, and our own script averages over energy, so counts and shares are approximate.", "A shell's centre is the mean energy of the middle 80% of its filled states, over all its element's atoms, and its marks are the means around their 10% and 90% points. Its count includes its share of the bonds, so a formally empty shell has one too.", "Energies are from the Fermi level, and states are counted down to −12 eV, or −17 for Hf 5d, As 4s and As 4p. A shell may have gaps between its marks, so its centre is a mean and needn't be a level. Weight in a distant band can pull a mark far out, and the centre too.", "Densities of states are of both spins, and are converged to about 5%, except beside narrow peaks and in dips. Those at the Fermi level are averaged over about 0.1 eV, so beside a steep edge they take in its tail.", "The rest of the states lies in shells that aren't named, such as most elements' outer s, or in no orbital, as between the atoms. Most metals' empty p shells aren't projected on, so their neighbours' counts and shares take in part of that weight.", "These states are calculated without spin–orbit coupling, which would split Hf 5d.", "The remaining notes are on the crystal's structure and ground state.", "r²SCAN puts the magnetic metals Cr, Fe and Co too low in energy beside many of their compounds, so one that has been made can seem unstable, most of all where that element is among its competing phases.", "r²SCAN can give a metal moments that are too large, or that the real one lacks, and can choose the wrong order."], "caution": "The crystal's structure or ground state is in some doubt; see the notes after the results.", "structure": {"cell": {"a": 6.758, "c": 3.597}, "sites": [["Hf", "1a", 0, 0, 0], ["Co", "3j", 0.5331, 0.4669, 0], ["Co", "3k", 0.1991, 0.8009, 0.5], ["As", "1c", "1/3", "2/3", 0], ["As", "3k", 0.8135, 0.1865, 0.5]], "relaxed_in": "r²SCAN", "starting_structure": "a calculated one from the Alexandria database"}, "values": {"filled_shells": {"Hf 5d": {"electrons_per_atom": 3.1, "centre_eV": -3.7, "lower_mark_eV": null, "upper_mark_eV": -1.0}, "Co 3d": {"electrons_per_atom": 7.9, "centre_eV": -2.3, "lower_mark_eV": -4.6, "upper_mark_eV": -1.0}, "As 4s": {"electrons_per_atom": 1.6, "centre_eV": -12.88, "lower_mark_eV": -14.3, "upper_mark_eV": -8.0}, "As 4p": {"electrons_per_atom": 3.7, "centre_eV": -5.43, "lower_mark_eV": -7.6, "upper_mark_eV": -2.4}}, "states_at_the_fermi_level_per_eV_per_atom": 0.32, "mean_states_per_eV_per_atom_in_ranges_from_the_fermi_level": {"−1.5 to 0 eV": 0.9, "−0.3 to 0 eV": 0.27, "0 to 0.3 eV": 0.58, "0 to 1.5 eV": 0.68}, "shares_at_the_fermi_level_percent": {"Co 3d": 69, "As 4p": 16, "Hf 5d": 8, "As 4s": 3, "the rest": 4}, "states_at_the_fermi_level_per_eV_per_atom_of_its_element": {"Hf 5d": 0.29, "Co 3d": 0.41, "As 4s": 0.026, "As 4p": 0.14}}, "ground_state": {"method": "r²SCAN", "program": "our DFT code", "energy_above_hull_meV_per_atom": 75, "magnetic_order": "antiferromagnetic", "kind_of_order_is_decided_in_this_method": false}, "notes_on_the_results": {"notes": ["Part of Hf 5d lies far down, among the s bands, which pull its lower mark down to −9.5 eV, so that isn't given as a value.", "Within 1.5 eV of the Fermi level the density of states, per eV and atom and averaged over about 0.1 eV, is highest (1.87) at −1.25 eV. It stays above half of that from −2.43 to −0.93 eV, which reaches beyond those 1.5 eV. Within 1.5 eV of the Fermi level it is lowest (0.24) at −0.15 eV.", "The remaining notes are on the crystal's structure and ground state.", "The magnetic order is undecided, since the lowest states are too close to rank with confidence.", "In its magnetic order, a distortion shifts atoms by up to 0.02 Å, which is averaged out in the structure that is given."]}, "run_times": {"this_property": ["Our DFT code, r²SCAN single point with density of states (22 atoms, 180 k-points, 1,080-point k-mesh for the density of states, spin-polarised): 5.6 min on 16 vCPUs (AMD EPYC)."]}}